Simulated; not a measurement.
{"formula": "Gd2CCl", "space_group": "R-3m", "property": "Mössbauer parameters", "of": {"nucleus": "155Gd"}, "method": {"name": "r²SCAN", "program": "dft", "known_error": "In our tests its isomer shifts missed 17 measured ones by 0.02 mm/s on average, of a range of 0.7."}, "notes": ["The parameters are for atoms at rest. Velocities are for the γ ray of 86.5 keV. The coupling is eQVzz, for the ground level's tabulated quadrupole moment Q of +1270 mb (Stone, IAEA, INDC(NDS)-0833, 2021).", "The isomer shift is against a source in SmPd₃, from the density at the nucleus by a straight line that is fitted to the measured shifts of 17 sites. Thirteen of those sites are in closely related silicides, and none is in an oxide. In our tests on three metals, Vzz was 0.4 to 1.6 times the measured one.", "Spin–orbit coupling is left out, which can move the gradients at and beside Gd. In our tests it moved some heavy elements' by next to nothing, and Bi's in Bi₂Se₃ by over half.", "The gradients are those of the magnetic state, whose order, uneven filling of the orbitals or slight distortion can give a site a gradient or an asymmetry that the structure's symmetry forbids.", "The remaining notes are on the crystal's structure and ground state.", "r²SCAN can choose the wrong magnetic order in a metal."], "caution": "The crystal's structure or ground state is in some doubt; see the notes after the results.", "structure": {"cell": {"a": 3.698, "c": 20.541}, "sites": [["Gd", "6c", 0, 0, 0.2705], ["C", "3a", 0, 0, 0], ["Cl", "3b", 0, 0, 0.5]], "relaxed_in": "r²SCAN", "starting_structure": "a calculated one from the Materials Project"}, "values": {"sites": {"Gd": {"isomer_shift_mm_per_s": 0.39, "quadrupole_coupling_mm_per_s": 4.32, "Vzz_1e21_V_per_m2": 9.81, "asymmetry": 0, "Vzz_axis": "along c"}}}, "ground_state": {"method": "r²SCAN", "program": "dft", "energy_above_hull_meV_per_atom": 0, "magnetic_order": "ferromagnetic", "kind_of_order_is_decided_in_this_method": false}, "notes_on_the_results": {"notes": ["No hyperfine field is given, since in our tests at Eu and Gd its contact part was 3 to 8 times the whole measured field.", "The remaining notes are on the crystal's structure and ground state.", "The magnetic order is undecided, since the lowest states are too close to rank with confidence."]}, "run_times": {"this_property": ["r²SCAN single point with electric field gradients, 2 runs (4 atoms, spin-polarised): 40 s (5,324 k-points) and 95 s (13,500 k-points) on 16 vCPUs (AMD EPYC)."]}}